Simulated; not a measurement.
{"formula": "LiVTe2", "space_group": "C2/m", "property": "band gap", "method": {"name": "HSE06, without phonons or spin–orbit coupling", "program": "dft", "known_error": "In our tests HSE06 left no gap in two magnets that are measured to have one of about 1 eV or more."}, "notes": ["The calculation keeps the crystal's symmetry, so it could miss a gap that needs orbitals or charges to order, or atoms to pair.", "The remaining notes are on the crystal's structure and ground state.", "r²SCAN can give a metal moments that are too large, or that the real one lacks, and can choose the wrong order."], "structure": {"cell": {"a": 7.21, "b": 3.856, "c": 6.752, "beta": 90.08}, "sites": [["Li", "2a", 0, 0, 0], ["V", "2c", 0, 0, 0.5], ["Te", "4i", 0.3249, 0, 0.7311]], "relaxed_in": "r²SCAN", "starting_structure": "a calculated one from the Alexandria database"}, "values": {"band_gap_eV": 0.0}, "ground_state": {"method": "r²SCAN", "program": "dft", "energy_above_hull_meV_per_atom": 23, "band_gap_eV": 0.0, "band_gap_with_spin_orbit_eV": 0.0, "magnetic_order": "ferromagnetic"}, "notes_on_the_results": {"notes": ["Neither spin has a gap at the Fermi level in HSE06.", "The remaining notes are on the crystal's structure and ground state.", "The crystal's relaxation began in space group P-3m1 with 4 atoms in the primitive cell, and didn't keep that symmetry."]}, "run_times": {"this_property": ["HSE06 single point with band energies, 2 runs (4 atoms, 192 k-points, bands at 8 k-points, spin-polarised): 55 to 64 s each on 16 vCPUs (Intel Xeon).", "PBEsol+U single point, 2 runs (4 atoms, 30 k-points, spin-polarised): 5 to 7 s each on 4 vCPUs (Intel Xeon).", "PBEsol+U search for the lowest filling of the orbitals (4 atoms, 30 k-points, spin-polarised, light settings): 5 s on 4 vCPUs (Intel Xeon).", "Together these used 33 vCPU-minutes."]}}